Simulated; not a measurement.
{"formula": "BiIn3S6", "space_group": "P2_1/m", "property": "refractive index and optical absorption", "method": {"name": "r²SCAN with spin–orbit coupling, by independent particles, with the shift that would give HSE06's gap without the coupling, and without excitons, local fields or phonons", "program": "dft", "known_error": "In our tests it missed 15 measured gaps of compounds of Tl, Pb or Bi by 0.4 eV on average, mostly too low, and eight refractive indices were 4% too high."}, "notes": ["Each transition is smeared by 0.1 eV, which limits how well an onset is placed.", "The remaining notes are on the crystal's structure and ground state.", "Without spin–orbit coupling, the gap in r²SCAN+rVV10 of a compound of Pb, Bi or Po can be far wider than the real one, as it is in PbTe and Bi₂Te₃.", "With spin–orbit coupling a gap in r²SCAN+rVV10 is usually too narrow, so it needn't be nearer the real one than the gap without."], "caution": "Some of these results are doubtful; see the notes after them.", "structure": {"cell": {"a": 10.711, "b": 3.869, "c": 12.47, "beta": 116.81}, "sites": [["Bi", "2e", 0.1004, 0.25, 0.4104], ["In", "2e", 0.2775, 0.25, 0.7884], ["In", "2e", 0.4703, 0.25, 0.3624], ["In", "2e", 0.8807, 0.25, 0.0341], ["S", "2e", 0.0267, 0.25, 0.763], ["S", "2e", 0.1518, 0.25, 0.1072], ["S", "2e", 0.4869, 0.25, 0.7484], ["S", "2e", 0.6606, 0.25, 0.5795], ["S", "2e", 0.664, 0.25, 0.0651], ["S", "2e", 0.8494, 0.25, 0.4053]], "relaxed_in": "r²SCAN+rVV10", "starting_structure": "a calculated one from the Alexandria database"}, "values": {"refractive_index_at_long_wavelengths": 2.96, "electronic_permittivity": 8.77, "refractive_index_at_589_nm": 3.54, "refractive_index_at_589_nm_by_polarisation": {"at 9° from a": 3.42, "nearly perpendicular to the ab plane": 3.54, "along b": 3.65}, "birefringence_at_long_wavelengths": 0.168, "birefringence_at_589_nm": 0.23, "abbe_number": null, "onset_of_direct_absorption_at_1_per_μm_eV": 2.07, "onset_above_band_gap_eV": 0.06, "onset_of_direct_absorption_at_10_per_μm_eV": 2.51, "direct_absorption_at_589_nm_per_μm": 1.6, "efficiency_of_an_ideal_solar_cell_0.5_μm_thick_by_direct_absorption_percent": 19.9}, "ground_state": {"method": "r²SCAN+rVV10", "program": "dft", "energy_above_hull_meV_per_atom": 25, "magnetic_order": "none"}, "notes_on_the_results": {"notes": ["Every transition is moved up by 0.44 eV, which without the coupling would make the least direct gap 2.38 eV, as in HSE06. The coupling narrows r²SCAN's least direct gap by 0.32 eV, to 1.63 eV, which the shift makes 2.07 eV. It narrows r²SCAN's band gap by 0.33 eV, and the same change turns the 2.34 eV in HSE06 into 2.01 eV.", "The absorption at 589 nm is rough: near that height above the edge, a sum on this k-mesh without the coupling is up to 20% off the converged absorption. The absorption that is given below without the coupling is the converged one.", "Some polarisation reaches 1 per μm at 2.07 eV, and at 2.15 eV all of them do, a spread of 0.09 eV. The first polarisation lies at 38° from c and the last at 16° from a, 85° apart.", "Up to 9 eV, the mean ε₂, smoothed, has a peak of 12 at 5.2 eV.", "Light of 589 nm lies above the direct gap, so the index there is the real part of a complex one, which we haven't tested and which can change fast with the wavelength. The mean index rises by 0.6350 from 656 to 486 nm, for an Abbe number of 4.0, which doesn't count, since the crystal absorbs at or near those wavelengths.", "Sunlight (AM1.5G) offers 14.4 mA/cm² above the band gap of 2.01 eV, of which a film 500 nm thick on a mirror, with no reflection at its front, absorbs 12.7 by direct transitions. With only the radiative loss of a perfect absorber with that gap, a film's efficiency would be 19.9%.", "Without the coupling, by the same functional and shift, absorption would reach 1 per μm at 2.51 eV, which is 0.17 eV above its band gap of 2.34 eV; the spread between polarisations would be 0.27 eV; the index at 589 nm would be 3.24; a film's efficiency would be 11.9%."]}, "run_times": {"this_property": ["r²SCAN single point (20 atoms, 18 k-points): 11 s on 4 vCPUs (AMD EPYC).", "r²SCAN single point (20 atoms, 84 k-points): 10 s on 16 vCPUs (AMD EPYC).", "r²SCAN single point with band energies, 3 runs (20 atoms, 18 k-points): from 8 s (bands at 28 k-points) to 13 s (bands at 72 k-points) on 16 vCPUs (AMD EPYC), summing to 32 s.", "HSE06 single point with band energies (20 atoms, 18 k-points, bands at 6 k-points): 41 s on 16 vCPUs (AMD EPYC).", "r²SCAN+SOC single point with band energies (20 atoms, 18 k-points, with a search for the band edges over many further k-points): 44 s on 16 vCPUs (AMD EPYC).", "r²SCAN+SOC single point with independent-particle optics (20 atoms, 70 k-points, 560-point k-mesh for the optics, 172 empty bands): 39 min on 32 vCPUs (AMD EPYC).", "r²SCAN single point with independent-particle optics (20 atoms, 70 k-points, 560-point k-mesh for the optics, 86 empty bands): 5.6 min on 16 vCPUs (AMD EPYC).", "r²SCAN single point with independent-particle optics (20 atoms, 40 k-points, 86 empty bands): 13 min on 4 vCPUs (AMD EPYC).", "Together these used 24 vCPU-hours."]}}